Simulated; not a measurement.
{"material": "amorphous Si₇₇B₂₃ oxynitride with 23% N", "nominal_atomic_percent": {"B": 8.55, "N": 14.45, "O": 48.38, "Si": 28.62}, "how_its_cells_were_made": "The learned potential PET-MAD-S 1.6 cooled 6 melts of about 100 atoms (starting temperature 4200 to 4500 K) at 120 K/ps, with its pressure corrected to DFT's, to 45% of their starting temperature, and then to 300 K in a few ps. VASP, in r²SCAN+rVV10 without spin, then relaxed each glass's atoms and volume at 0 K. Springs kept the hot anions from pairing. So fast a quench leaves more disorder than a real glass has, and the composition may really crystallise or unmix.", "caution": "Some of these results are doubtful; see the notes after them.", "cell": "Number 1 of 6. One cell's values scatter about the glass's.", "atoms_in_the_cell": {"B": 8, "N": 14, "O": 47, "Si": 28}, "structure": {"method": "A learned potential's quench, last relaxed in r²SCAN+rVV10 by our DFT code.", "cubic_cell_side_angstrom": 10.959, "positions_angstrom": {"B": [[8.08, 7.05, 8.72], [5.24, 10.87, 9.0], [8.36, 4.05, 3.44], [5.97, 7.53, 8.55], [6.26, 4.23, 1.94], [10.9, 3.75, 2.32], [10.61, 9.48, 0.46], [6.97, 1.33, 9.64]], "N": [[7.16, 7.9, 8.06], [2.38, 10.39, 5.49], [8.34, 0.76, 1.37], [8.12, 5.56, 3.83], [6.68, 2.29, 10.65], [8.85, 6.23, 9.29], [9.47, 2.46, 0.0], [2.39, 0.74, 1.5], [5.94, 0.95, 8.54], [9.92, 4.14, 3.24], [6.66, 0.99, 5.59], [2.76, 9.09, 2.92], [7.55, 3.59, 2.14], [4.92, 7.13, 9.26]], "O": [[2.61, 1.65, 4.25], [10.64, 10.64, 6.02], [1.74, 1.34, 7.17], [8.62, 10.16, 7.51], [0.88, 2.78, 2.59], [4.36, 8.2, 0.85], [9.0, 1.71, 6.56], [5.95, 7.19, 4.16], [0.0, 6.31, 7.6], [4.49, 5.23, 5.22], [8.08, 0.56, 9.66], [3.95, 5.1, 7.66], [5.58, 3.21, 6.83], [4.77, 10.16, 4.46], [0.36, 6.82, 10.11], [2.59, 8.25, 9.89], [0.74, 8.21, 5.87], [10.62, 6.02, 5.06], [0.04, 4.38, 1.08], [10.8, 4.34, 9.39], [6.95, 10.47, 3.31], [3.69, 7.9, 5.23], [9.34, 9.58, 2.85], [10.6, 0.8, 8.46], [0.77, 0.08, 3.17], [2.16, 0.4, 9.71], [5.17, 3.54, 1.44], [1.26, 9.8, 7.88], [1.25, 2.56, 10.63], [9.13, 7.8, 6.35], [5.09, 4.4, 9.92], [3.72, 6.55, 3.03], [2.08, 6.96, 1.17], [2.75, 5.66, 9.96], [7.93, 3.25, 4.59], [8.95, 0.91, 4.06], [10.42, 10.66, 10.76], [3.11, 3.05, 6.09], [0.86, 9.3, 1.07], [3.87, 2.13, 10.58], [9.61, 8.56, 0.55], [6.91, 9.25, 5.7], [7.64, 7.67, 2.15], [10.15, 7.04, 2.72], [4.78, 9.82, 9.59], [6.05, 5.55, 2.16], [4.23, 0.84, 6.6]], "Si": [[3.35, 9.39, 4.57], [7.97, 2.45, 0.97], [9.23, 0.76, 10.84], [1.24, 0.39, 8.37], [2.41, 1.47, 10.92], [3.23, 7.7, 2.03], [10.86, 3.43, 10.73], [8.03, 8.87, 6.77], [4.45, 6.67, 4.48], [8.16, 1.8, 5.16], [10.48, 5.89, 9.08], [5.63, 1.58, 6.82], [9.18, 8.15, 2.08], [9.71, 0.39, 7.15], [4.14, 8.4, 10.23], [1.71, 10.2, 2.12], [1.87, 6.91, 10.54], [9.78, 5.76, 3.7], [6.98, 6.5, 3.1], [8.44, 10.92, 2.85], [1.04, 9.75, 6.25], [5.15, 3.07, 10.87], [4.24, 4.11, 6.39], [4.14, 5.46, 9.19], [2.79, 1.32, 5.88], [1.67, 1.46, 2.97], [10.62, 7.08, 6.23], [6.29, 10.46, 4.77]]}}, "density": {"method": "The volume that VASP's r²SCAN+rVV10 gave after the learned potential's quench.", "known_error": "It was 4% from the measured density (root mean square) in 45 oxide glasses and dense films.", "g_per_cm3": 2.3}, "thermal_conductivity": {"method": "Calculated by the harmonic theory of Allen and Feldman, in r²SCAN+rVV10 without spin, by our plane-wave PAW DFT code. That relaxed the cell's atoms again at its volume, to 0.003 eV/Å, and found its force constants by perturbation theory, at 500 eV and Γ. They were interpolated to 4×4×4 wavevectors, with the long-ranged forces of the Born charges. A mode's diffusivity sums its couplings to the others by the heat flux, and we gave that sum's delta function a Gaussian's standard deviation of 1.7 meV, which is four spacings of the lower half of the modes. The modes have Bose–Einstein statistics, and the structure is frozen at every temperature. Anharmonicity, the long free paths of sound waves, any electrons' heat and a film's interfaces are left out.", "known_error": "It usually reads low, and it failed its check on films. For about 55 bulk oxide glasses at room temperature, it gave a median 0.8 of the measured value, and 0.65 to 1.1 for eight in ten. About a quarter of those were measured as diffusivities, which we multiplied by our own heat capacities. For 19 oxide and nitride films the median was 0.8 too, but that range was 0.5 to 1.6, and it predicted the changes between one laboratory's films no better than assuming none. In–Zn and In–Ga–Zn oxides read 0.45 to 0.75, and no oxide of Hf or Zr could be checked. Other temperatures are nearly unchecked, and the cold values can be much lower still, as Si₃N₄'s was at 100 K.", "at_300_k_w_per_m_k": 0.917, "along_x_y_and_z_at_300_k_w_per_m_k": [0.86, 0.966, 0.925], "by_temperature_w_per_m_k": {"100 K": 0.428, "150 K": 0.614, "200 K": 0.747, "250 K": 0.844, "300 K": 0.917, "400 K": 1.02, "500 K": 1.08, "600 K": 1.12}}, "dielectric_response": {"method": "Perturbation theory in r²SCAN+rVV10 by our DFT code, on a shifted 2×2×2 mesh, with the ions' part from the harmonic modes at Γ. One soft mode can dominate that part in a cell.", "known_error": "These weren't themselves checked against measurements. In 356 oxide cells both constants were a median 2% above those of a method in VASP, whose static constant erred by about 25% against measured oxides. That one was 1.6 to 1.8 times too high for five of nine films with much La or Zr, and only 0.4 to 0.6 of the four highest measured constants, those of Nb₂O₅, SrTa₂O₆, LaLuO₃ and a bismuth borate.", "electronic_dielectric_constant": 2.47, "static_dielectric_constant": 4.46, "mean_born_charges_e": {"B": 1.95, "N": -1.92, "O": -1.68, "Si": 3.23}}, "notes_on_the_results": {"caution": ["In this cell, as last relaxed in r²SCAN+rVV10 by our DFT code, boron has only two neighbours within 2 Å at 3 of 8 sites. The learned potential's fast quench often leaves such atoms, which a real glass needn't have. In r²SCAN+rVV10, cells with them typically have a harmonic mode at 1,800 to 2,100 cm⁻¹, which cells without them lack."]}, "run_times": ["r²SCAN+rVV10 relaxation, perturbation theory with a field and Allen–Feldman sums in our DFT code (97 atoms): 355 s on 16 vCPUs (AMD EPYC)."]}